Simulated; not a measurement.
{"formula": "AuZn2Sn", "space_group": "Cm", "property": "electric field gradients and quadrupole couplings", "method": {"name": "r²SCAN", "program": "dft", "known_error": "These runs use's own PAW data, which differ from the ground state's."}, "notes": ["The gradients are for atoms at rest. Vzz is the tensor's principal value of largest size. A coupling is the size of eQVzz/h, for the isotope's tabulated quadrupole moment Q (Stone, IAEA, INDC(NDS)-0833, 2021). A site's number counts its element's sites in the structure's order.", "Spin–orbit coupling is left out, which can move the gradients at and beside Au and Sn. In our tests it moved some heavy elements' by next to nothing, and Bi's in Bi₂Se₃ by over half.", "The remaining notes are on the crystal's structure and ground state.", "r²SCAN puts grey tin, the reference for Sn, about 0.1 eV per atom too far below white tin, the metal (against the real difference in Mehl et al., arXiv:2010.07168). So a metal's formation energy can be about 0.1 eV too high for each Sn atom, as our fit to measured intermetallics also finds, with a wide scatter. That changes its energy above the hull only where elemental Sn is a competing phase."], "caution": "Some of these results are doubtful; see the notes after them.", "structure": {"cell": {"a": 7.433, "b": 4.489, "c": 4.977, "beta": 107.98}, "sites": [["Au", "2a", 0, 0, 0], ["Zn", "2a", 0.3749, 0, 0.1652], ["Zn", "2a", 0.5392, 0, 0.7468], ["Sn", "2a", 0.7851, 0, 0.423]], "relaxed_in": "r²SCAN", "starting_structure": "a calculated one from the Alexandria database"}, "values": {"sites": {"Au": {"Vzz_1e21_V_per_m2": -12.1, "asymmetry": 0.88, "Vzz_axis": "along b", "isotope": "197Au", "quadrupole_coupling_size_MHz": 161, "highest_NQR_line_MHz": 90.1}, "Zn1": {"Vzz_1e21_V_per_m2": 3.93, "asymmetry": 0.16, "isotope": "67Zn", "quadrupole_coupling_size_MHz": 11.6, "highest_NQR_line_MHz": 3.46}, "Zn2": {"Vzz_1e21_V_per_m2": 6.15, "asymmetry": 0.17, "isotope": "67Zn", "quadrupole_coupling_size_MHz": 18.1, "highest_NQR_line_MHz": 5.41}, "Sn": {"Vzz_1e21_V_per_m2": 11.2, "asymmetry": 0.9}}}, "ground_state": {"method": "r²SCAN", "program": "dft", "energy_above_hull_meV_per_atom": 138, "magnetic_order": "none"}, "notes_on_the_results": {"notes": ["By Löwdin's projections in the DFT code, Au's d orbitals hold 9.74 electrons, and dxy + dx²−y² − (dxz + dyz)/2 − dz² is +0.03, with z along the axis of Vzz. These counts move charge from anions to cations, so they compare only between sites with like neighbours, and to about 0.03 electron. A positive imbalance makes Vzz more positive, but uneven p orbitals, which aren't counted, often outweigh it.", "The gradient at Au is less sure than the known error says. Those of linear gold(I) were 11 to 38% too small, and those of square-planar gold(III) up to 1.9 mm/s off, most of all where the measured one is near zero.", "At Zn1, Zn2 and Sn, a coarser mesh of k-points may change the gradient by up to a quarter, or by 0.04 × 10²¹ V/m² where it is small.", "Where the asymmetry is near 1, Vzz's sign and axis say little."]}, "run_times": {"this_property": ["r²SCAN single point with electric field gradients (4 atoms, 12,844 k-points): 73 s on 16 vCPUs (Intel Xeon).", "r²SCAN single point with electric field gradients on a coarser k-mesh as a check (4 atoms, 5,184 k-points): 3.2 min on 4 vCPUs (Intel Xeon).", "r²SCAN single point (4 atoms, 2,700 k-points): 33 s on 16 vCPUs (Intel Xeon).", "Together these used 41 vCPU-minutes."]}}